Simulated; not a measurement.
{"formula": "C28H18N6", "space_group": "P-1", "property": "band gap", "method": {"name": "HSE06, without phonons or spin–orbit coupling, but for the values that name the coupling", "program": "dft", "known_error": ""}, "notes": ["The change that spin–orbit coupling makes to the gap is from HSE06 made self-consistent with it.", "Coordinates of k are in the reciprocal axes of the conventional cell."], "values": {"band_gap_eV": 0.59, "gap_type": "direct", "valence_top_at": "zone-boundary point k = (0, 0.5, −0.5)", "conduction_bottom_at": "zone-boundary point k = (0, 0.5, −0.5)", "least_direct_gap_eV": 0.59, "band_gap_with_spin_orbit_eV": 0.59, "least_direct_gap_with_spin_orbit_eV": 0.59}, "structure": {"cell": {"a": 6.874, "b": 8.441, "c": 9.574, "alpha": 91.5, "beta": 108.87, "gamma": 110.14}, "sites": [["C", "2i", 0.002, 0.4615, 0.2226], ["C", "2i", 0.0189, 0.388, 0.3539], ["C", "2i", 0.0243, 0.9448, 0.1428], ["C", "2i", 0.0407, 0.8838, 0.2894], ["C", "2i", 0.1321, 0.159, 0.9849], ["C", "2i", 0.1228, 0.776, 0.6475], ["C", "2i", 0.1547, 0.6283, 0.9131], ["C", "2i", 0.1647, 0.1117, 0.1306], ["C", "2i", 0.2782, 0.869, 0.784], ["C", "2i", 0.295, 0.796, 0.919], ["C", "2i", 0.3299, 0.2315, 0.2536], ["C", "2i", 0.3969, 0.2054, 0.4043], ["C", "2i", 0.4452, 0.3992, 0.2333], ["C", "2i", 0.4611, 0.9276, 0.033], ["H", "2i", 0.2001, 0.871, 0.3434], ["H", "2i", 0.0921, 0.2393, 0.726], ["H", "2i", 0.1156, 0.5902, 0.2296], ["H", "2i", 0.1443, 0.461, 0.4589], ["H", "2i", 0.1114, 0.8306, 0.5457], ["H", "2i", 0.1728, 0.571, 1.014], ["H", "2i", 0.0271, 0.9743, 0.3658], ["H", "2i", 0.2404, 0.2832, 0.9745], ["H", "2i", 0.446, 0.1153, 0.7391], ["N", "2i", 0.4289, 0.0354, 0.8156], ["N", "2i", 0.4623, 0.1931, 0.5299], ["N", "2i", 0.4644, 0.4624, 0.7827]], "relaxed_in": "r²SCAN+rVV10", "starting_structure": "a measured one from the Crystallography Open Database"}, "ground_state": {"method": "r²SCAN+rVV10", "program": "dft", "energy_above_hull_meV_per_atom": 265, "band_gap_eV": 0.28, "magnetic_order": "none"}, "notes_on_the_results": {"notes": ["The valence bands are as high at Γ, to within 0.01 eV.", "The remaining notes are on the crystal's structure and ground state.", "Its volume ends 7% smaller than in the measured structure from which it began. The calculation leaves out thermal and zero-point expansion."]}, "run_times": {"this_property": ["HSE06 single point with band energies, 2 runs (52 atoms, 36 k-points): 29 s (bands at 7 k-points) and 38 s (bands at 6 k-points) on 32 vCPUs.", "HSE06 single point with band energies, 2 runs (52 atoms, 12 k-points): 20 s (bands at 6 k-points) and 22 s (bands at 7 k-points) on 16 vCPUs (AMD EPYC).", "r²SCAN+SOC single point with band energies (52 atoms, 24 k-points, with a search for the band edges over many further k-points): 21 s on 16 vCPUs (AMD EPYC).", "HSE06+SOC single point with band energies, 2 runs (52 atoms, 12 k-points): 2.2 min (bands at 1 k-point) and 4.1 min (bands at 7 k-points) on 32 vCPUs (Intel Xeon).", "r²SCAN single point, 2 runs (52 atoms): 4 s (18 k-points) and 18 s (96 k-points) on 16 vCPUs.", "r²SCAN single point with band energies, 2 runs (52 atoms, 60 k-points): 11 s (bands at 15 k-points) and 21 s (bands at 154 k-points) on 16 vCPUs (AMD EPYC).", "Together these used 4.5 vCPU-hours."]}}